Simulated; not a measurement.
{"formula": "Sr2GeAsN", "space_group": "P2_1/m", "property": "lattice thermal conductivity", "of": {"temperature_K": 600}, "method": {"name": "the phonons' Boltzmann equation with three-phonon, four-phonon and isotope scattering, and wave-like tunnelling between branches, on forces from r²SCAN", "program": "The DFT code, phono3py 4.13 and FourPhonon 1.3, with our own scripts for the force constants", "known_error": "In our test of r²SCAN near 300 K on 7 crystals with such strongly damped phonons, it was typically a factor of 1.4 from the measured value, and mostly too low."}, "notes": ["The crystal is taken as perfectly ordered, and any mixing of its elements on one kind of site, as in a solid solution, would usually lower the conductivity, and greatly if their masses differ widely.", "The conductivity is a mean over directions, for the perfect lattice as it is at 0 K, whether or not that survives to this temperature.", "The force constants were fitted to the forces in 142 randomly displaced supercells, with Born charges found by perturbation theory with r²SCAN.", "The strongest bonds set the cubic forces' share, which says little of a loosely held atom.", "The carriers' medians are weighted by the heat that each mode carries, and that of the free path needn't be the product of the other two. These medians follow whichever modes still carry the heat, so more scattering can raise them.", "Branches are counted from the lowest at each wavevector.", "The phonons' mesh has 945 wavevectors, and a listed mode's share of the heat is that of all its equivalent wavevectors together. The modes nearest Γ also stand for the longer waves that the mesh misses, so their shares, and those of the lowest frequencies, depend on the mesh. The four-phonon rates are sampled at random, so the lifetime and share of a mode that is scattered mostly that way can be far off.", "Tunnelling between branches is in the conductivity, and is left out of the shares of the heat and of the medians.", "An element's sites are numbered in the order in which the structure lists them.", "Wavevectors q are in the reciprocal axes of the conventional cell."], "caution": "Some of these results are doubtful; see the notes after them.", "values": {"conductivity_W_per_m_K": 1.3, "conductivity_by_axis_W_per_m_K": {"a": 1.2, "b": 1.6, "c": 1.1}, "principal_conductivities_W_per_m_K": [1.1, 1.4, 1.6], "isotopically_pure_conductivity_W_per_m_K": 1.3, "conductivity_in_100_nm_grains_W_per_m_K": 1.2, "conductivity_by_axis_within_one_100_nm_grain_W_per_m_K": {"a": 1.0, "b": 1.4, "c": 0.94}, "frequency_below_which_heat_is_carried_in_100_nm_grains_cm-1": {"50%": 55, "90%": 147}, "percent_of_heat_by_the_lowest_three_branches_in_100_nm_grains": 57, "lattice_thermal_diffusivity_mm2_per_s": 0.77, "isochoric_heat_capacity_MJ_per_m3_K": 1.71, "heat_carriers": {"median_free_path_nm": 7.3, "median_speed_km_per_s": 2.1, "median_lifetime_ps": 3.3, "percent_of_heat_capacity_that_carries_half_the_heat": 1.6}, "frequency_below_which_heat_is_carried_cm-1": {"50%": 47, "90%": 138}, "percent_of_heat_by_frequency_cm-1": {"0 to 20": 14, "20 to 40": 27, "40 to 60": 20, "60 to 80": 10, "80 to 100": 10, "100 to 120": 6, "120 to 140": 5, "140 to 160": 3, "160 to 180": 1, "180 to 200": 1, "over 200": 5}, "percent_of_heat_by_branch": {"1": 21, "2": 25, "3": 18, "4": 5, "5": 4, "6": 3, "7 to 30": 25}, "modes_that_carry_the_most_heat": [{"branch": 2, "at": "q = (0, 1/15, 1/7)", "equivalent_wavevectors": 4, "frequency_cm-1": 19, "speed_km_per_s": 2.4, "lifetime_ps": 40, "percent_of_heat": 2.4}, {"branch": 2, "at": "q = (1/9, 0, 0)", "equivalent_wavevectors": 2, "frequency_cm-1": 16, "speed_km_per_s": 2.9, "lifetime_ps": 43, "percent_of_heat": 2.2}, {"branch": 1, "at": "q = (0, 0, 1/7)", "equivalent_wavevectors": 2, "frequency_cm-1": 13, "speed_km_per_s": 2.7, "lifetime_ps": 54, "percent_of_heat": 2.2}, {"branch": 3, "at": "q = (0, 1/15, 0)", "equivalent_wavevectors": 2, "frequency_cm-1": 25, "speed_km_per_s": 4.3, "lifetime_ps": 15, "percent_of_heat": 1.8}, {"branch": 3, "at": "q = (0, 0, 1/7)", "equivalent_wavevectors": 2, "frequency_cm-1": 23, "speed_km_per_s": 4.2, "lifetime_ps": 16, "percent_of_heat": 1.7}, {"branch": 3, "at": "q = (1/9, 0, −1/7)", "equivalent_wavevectors": 2, "frequency_cm-1": 31, "speed_km_per_s": 4.7, "lifetime_ps": 12, "percent_of_heat": 1.6}, {"branch": 1, "at": "q = (0, 1/15, 1/7)", "equivalent_wavevectors": 4, "frequency_cm-1": 17, "speed_km_per_s": 2.5, "lifetime_ps": 20, "percent_of_heat": 1.3}, {"branch": 3, "at": "q = (1/9, 0, 0)", "equivalent_wavevectors": 2, "frequency_cm-1": 26, "speed_km_per_s": 4.3, "lifetime_ps": 8.9, "percent_of_heat": 1.1}], "heat_capacity_weighted_anharmonic_linewidth_percent_of_frequency": 4.8, "cubic_forces_at_classical_thermal_displacements_percent_of_harmonic": 25, "four_phonon_percent_of_heat_carrying_phonons_scattering": 18, "tunnelling_percent_of_conductivity": 17}, "structure": {"cell": {"a": 6.711, "b": 3.979, "c": 9.311, "beta": 108.37}, "sites": [["Sr", "2e", 0.2015, 0.25, 0.4498], ["Sr", "2e", 0.2108, 0.25, 0.8748], ["Ge", "2e", 0.5451, 0.25, 0.3109], ["As", "2e", 0.6827, 0.25, 0.8343], ["N", "2e", 0.8231, 0.25, 0.3152]], "relaxed_in": "r²SCAN", "starting_structure": "a calculated one from the Alexandria database"}, "ground_state": {"method": "r²SCAN", "program": "dft", "energy_above_hull_meV_per_atom": 103, "magnetic_order": "none"}, "notes_on_the_results": {"notes": ["The direction of the lowest principal value lies 31° from c.", "The conductivity would be 25% higher without four-phonon scattering, and 1% lower in the relaxation-time approximation.", "Our own correction for the longest sound waves, which phono3py's mesh samples poorly, gives 9% of the conductivity.", "The grains' walls are taken to scatter every phonon. The conductivity in grains includes 0.23 W/(m K) of tunnelling, which was calculated again with the walls' scattering added to the modes' widths. The values by axis within one grain include tunnelling.", "Tunnelling isn't calculated again for the mean values without four-phonon scattering and with one isotope of each element, but is held at 0.23 W/(m K).", "By the fitted force constants, the lowest optical mode at Γ is 62 cm⁻¹, with 51% of its kinetic energy on Sr (38% on Sr1 and 13% on Sr2), 30% on Ge and 12% on As; and the lowest mode of the waves that double the cell, at q = (1/2, 0, 1/2), is 34 cm⁻¹, moving the atoms mostly along b, with 60% of its kinetic energy on Sr (38% on Sr1 and 22% on Sr2), 23% on Ge and 13% on As. Under 40 cm⁻¹ the fit can be off by tens of cm⁻¹, and can hide a weak instability. A mode can be low because its atoms are heavy, so these shares needn't show which atom is held most loosely.", "At 600 K its phonons are strongly damped. Heat then also shifts their frequencies, which is left out, and can change the value by a third or more.", "A separate calculation of its harmonic spectrum, by frozen waves, found no imaginary mode at its own wavevectors.", "The remaining notes are on the crystal's structure and ground state.", "In r²SCAN, a gap as narrow as this crystal's is often half the real one, or less."]}, "run_times": {"this_property": ["Drawing of randomly displaced supercells: 2 s on 4 vCPUs (AMD EPYC).", "r²SCAN single point, 146 runs: from 9 s (30 atoms, 24 k-points) to 91 s (50 atoms, 28 k-points) on 16 vCPUs, summing to 84 min.", "r²SCAN DFPT permittivity and Born charges with their ground state (10 atoms, 96 k-points, further k-points of its own for the field's response): 45 s on 16 vCPUs (AMD EPYC).", "phono3py and FourPhonon, phonon Boltzmann transport with three-phonon scattering and randomly sampled four-phonon processes, after a fit of force constants to given forces (10 atoms, 945 three-phonon q-points): 4.8 min on 16 vCPUs (Intel Xeon).", "Together these used 24 vCPU-hours."]}}